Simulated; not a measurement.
{"formula": "C6H15NO4", "space_group": "C2", "property": "band gap under pressure", "method": {"name": "r²SCAN+rVV10, from cells of slightly less and more volume with the shape and atoms relaxed, at 0 K", "program": "dft", "known_error": "In our tests of r²SCAN on nine mostly stiff crystals without moments, the gap's dE/d ln V was on average 1.0 eV from the measured one and its dE/dP 7 meV per GPa, though a soft crystal's error per GPa can be many times that."}, "notes": ["Its molecules, chains or layers are only weakly bound to one another, so the modulus, and any slope per GPa, is rough.", "The remaining notes are on the crystal's structure and ground state.", "In a crystal of molecules, the gap in r²SCAN+rVV10 was typically 35 to 45% narrower than by G₀W₀ in our tests."], "caution": "Some of these results are doubtful; see the notes after them.", "structure": {"cell": {"a": 9.805, "b": 7.537, "c": 11.068, "beta": 97.02}, "sites": [["C", "4c", 0.0114, -0.0016, 0.137], ["C", "4c", 0.1183, 0.5096, 0.694], ["C", "4c", 0.1597, 0.1287, 0.3723], ["C", "4c", 0.1672, 0.0255, 0.1542], ["C", "4c", 0.1954, 0.085, 0.5068], ["C", "4c", 0.2248, 0, 0.2888], ["H", "4c", 0.048, 0.126, 0.3502], ["H", "4c", 0.0639, 0.6735, 0.1027], ["H", "4c", 0.0741, 0.4257, 0.7596], ["H", "4c", 0.0774, 0.4645, 0.6031], ["H", "4c", 0.0814, 0.645, 0.7042], ["H", "4c", 0.1462, 0.1783, 0.5632], ["H", "4c", 0.1427, 0.3014, 0.146], ["H", "4c", 0.1599, 0.9518, 0.5267], ["H", "4c", 0.1637, 0.2059, 0.0152], ["H", "4c", 0.1916, 0.2647, 0.3547], ["H", "4c", 0.194, 0.8646, 0.3094], ["H", "4c", 0.1943, 0.5908, 0.4635], ["H", "4c", 0.2005, 0.7412, 0.879], ["H", "4c", 0.2149, 0.9294, 0.0986], ["H", "4c", 0.2074, 0.0865, 0.8093], ["O", "4c", 0.0318, 0.8415, 0.8643], ["O", "4c", 0.0626, 0.1356, 0.8701], ["O", "4c", 0.1249, 0.5719, 0.0886], ["O", "4c", 0.1993, 0.5568, 0.2106], ["N", "4c", 0.1967, 0.2047, 0.1073]], "relaxed_in": "r²SCAN+rVV10", "starting_structure": "a measured one from the Crystallography Open Database"}, "values": {"gap_slope_with_pressure_meV_per_GPa": -19.4, "gap_slope_with_log_volume_eV": 0.3, "least_direct_gap_slope_with_log_volume_eV": 0.75, "hydrostatic_bulk_modulus_GPa": 15.7}, "ground_state": {"method": "r²SCAN+rVV10", "program": "dft", "energy_above_hull_meV_per_atom": 193, "band_gap_eV": 4.86, "magnetic_order": "none"}, "notes_on_the_results": {"notes": ["With 2% less and more volume (steps of 0.02 in ln V), and the shape and atoms relaxed, the pressure changes by +0.34 and −0.29 GPa, which is a bulk modulus of 15.7 GPa. Each 1% of volume changes a by 0.21%, b by 0.13% and c by 0.71%, and the angles too.", "The r²SCAN+rVV10 gap changes by −7 meV when squeezed and by +6 meV when stretched, so dE/d ln V is 0.30 eV and dE/dP is −19.4 meV per GPa.", "The least direct gap changes by −17 meV when squeezed and by +13 meV when stretched, so its dE/d ln V is 0.75 eV and its dE/dP is −47.5 meV per GPa.", "In this method a strain lowers the structure's energy, so it is mechanically unstable, and these results are for it with its symmetry kept.", "A slope of under 1 eV in the volume is within the method's error, so even its sign is unsure.", "The remaining notes are on the crystal's structure and ground state.", "Its volume ends 5% smaller than in the measured structure from which it began. The calculation leaves out thermal and zero-point expansion.", "Learned potentials relaxed some other structures of this formula and put them higher, and DFT didn't calculate them, so one may still be lower."]}, "run_times": {"this_property": ["r²SCAN+rVV10 relaxation in a fixed cell, 9 runs (52 atoms, 100 k-points): from 20 s (1 step) to 2.0 min (9 steps) on 16 vCPUs, summing to 9.2 min.", "r²SCAN+rVV10 single point with band energies, 3 runs (52 atoms, 30 k-points): from 10 s (bands at 35 k-points) to 18 s (bands at 36 k-points) on 16 vCPUs, summing to 41 s.", "Together these used 2.6 vCPU-hours."]}}